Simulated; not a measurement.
{"formula": "ScPdCuIn", "space_group": "F-43m", "property": "orbital make-up of the electronic states", "method": {"name": "r²SCAN, with Löwdin's projections of the states", "program": "our DFT code", "known_error": "In our tests on 61 crystals, our DFT code and VASP agreed within 0.05 eV on a centre and 1 point on a share nine times in ten, but another choice of orbitals often changes a share by 10 to 60% of itself, and typically moves a centre by 0.1 eV, or by 0.3 for an early metal's d and 0.7 for a metal's p."}, "notes": ["Our DFT code projects the states on free atoms' orbitals, made orthogonal by Löwdin's method, and our own script averages over energy, so counts and shares are approximate.", "A shell's centre is the mean energy of the middle 80% of its filled states, over all its element's atoms, and its marks are the means around their 10% and 90% points. Its count includes its share of the bonds, so a formally empty shell has one too.", "Energies are from the Fermi level, and states are counted down to −12 eV, or −17 for Sc 3d, In 5s and In 5p. A shell may have gaps between its marks, so its centre is a mean and needn't be a level. Weight in a distant band can pull a mark far out, and the centre too.", "Densities of states are of both spins, and are converged to about 5%, except beside narrow peaks and in dips. Those at the Fermi level are averaged over about 0.1 eV, so beside a steep edge they take in its tail.", "The rest of the states lies in shells that aren't named, such as most elements' outer s, or in no orbital, as between the atoms. Most metals' empty p shells aren't projected on, so their neighbours' counts and shares take in part of that weight.", "The d shell of Sc is wide enough to take in part of the neighbours' states, so its weight in the filled states and at the Fermi level can be too high.", "These states are calculated without spin–orbit coupling, which would split In 5p."], "values": {"filled_shells": {"Sc 3d": {"electrons_per_atom": 1.8, "centre_eV": -2.26, "lower_mark_eV": -5.3, "upper_mark_eV": -0.2}, "Pd 4d": {"electrons_per_atom": 9.3, "centre_eV": -3.43, "lower_mark_eV": -4.5, "upper_mark_eV": -2.2}, "Cu 3d": {"electrons_per_atom": 9.7, "centre_eV": -3.22, "lower_mark_eV": -3.9, "upper_mark_eV": -2.5}, "In 5s": {"electrons_per_atom": 1.2, "centre_eV": -6.31, "lower_mark_eV": -8.0, "upper_mark_eV": -1.8}, "In 5p": {"electrons_per_atom": 2.7, "centre_eV": -2.89, "lower_mark_eV": -5.4, "upper_mark_eV": -0.5}}, "states_at_the_fermi_level_per_eV_per_atom": 0.51, "mean_states_per_eV_per_atom_in_ranges_from_the_fermi_level": {"−1.5 to 0 eV": 0.5, "−0.3 to 0 eV": 0.48, "0 to 0.3 eV": 0.53, "0 to 1.5 eV": 0.36}, "shares_at_the_fermi_level_percent": {"Sc 3d": 44, "In 5p": 25, "Pd 4d": 12, "Cu 3d": 6, "In 5s": 2, "the rest": 11}, "states_at_the_fermi_level_per_eV_per_atom_of_its_element": {"Sc 3d": 0.91, "Pd 4d": 0.24, "Cu 3d": 0.13, "In 5s": 0.031, "In 5p": 0.52}}, "structure": {"cell": {"a": 6.464}, "sites": [["Sc", "4a", 0, 0, 0], ["Pd", "4c", 0.25, 0.25, 0.25], ["Cu", "4d", 0.75, 0.75, 0.75], ["In", "4b", 0.5, 0.5, 0.5]], "relaxed_in": "r²SCAN", "starting_structure": "a calculated one from the Open Quantum Materials Database"}, "ground_state": {"method": "r²SCAN", "program": "our DFT code", "energy_above_hull_meV_per_atom": 40, "magnetic_order": "none"}, "notes_on_the_results": {"notes": ["Within 1.5 eV of the Fermi level the density of states, per eV and atom and averaged over about 0.1 eV, is highest (0.56) at the lower end of that range. Within 1.5 eV of the Fermi level it is lowest (0.21) at +0.90 eV."]}, "run_times": {"this_property": ["Our DFT code, r²SCAN single point with density of states (4 atoms, 10×10×10 k-mesh, 18×18×18 k-mesh for the density of states): 23 s on 4 vCPUs (AMD EPYC)."]}}